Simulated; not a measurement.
{"formula": "ZnCrPa2O8", "space_group": "C2/m", "property": "refractive index and optical absorption", "method": {"name": "r²SCAN by independent particles, moved to HSE06's gap, without excitons, local fields, phonons or spin–orbit coupling", "program": "dft", "known_error": "We have no test on magnets, and in our tests on 54 other crystals with direct gaps over 1.2 eV, it missed the refractive index measured below the gap by 3% on average."}, "notes": ["The onsets share the error of HSE06's gap. In our tests on 44 magnetic insulators of 3d metals, HSE06 missed the measured gap, mostly an edge of absorption, by 0.7 eV on average, and was usually too wide.", "The remaining notes are on the crystal's structure and ground state.", "Few compounds of Pa have been made, so a missing competing phase is likelier than usual.", "r²SCAN can choose the wrong magnetic order, or give one to a crystal that really has none."], "caution": "Some of these results are doubtful; see the notes after them.", "structure": {"cell": {"a": 6.3, "b": 6.611, "c": 7.166, "beta": 91.76}, "sites": [["Zn", "2a", 0, 0, 0], ["Cr", "2c", 0, 0, 0.5], ["Pa", "4i", 0.4643, 0, 0.7486], ["O", "4i", 0.2889, 0, 0.4768], ["O", "4i", 0.2969, 0, 0.0203], ["O", "8j", 0.0314, 0.1908, 0.7123]], "relaxed_in": "r²SCAN", "starting_structure": "a calculated one from the Alexandria database"}, "values": {"refractive_index_at_long_wavelengths": 2.27, "electronic_permittivity": 5.16, "refractive_index_at_589_nm": 2.39, "refractive_index_at_589_nm_by_polarisation": {"at 26° from c": 2.33, "along b": 2.34, "at 24° from a": 2.49}, "birefringence_at_long_wavelengths": 0.072, "birefringence_at_589_nm": 0.155, "abbe_number": null, "onset_of_direct_absorption_at_1_per_μm_eV": 2.37, "onset_above_band_gap_eV": 0.12, "onset_of_direct_absorption_at_10_per_μm_eV": 3.16, "direct_absorption_at_589_nm_per_μm": 0, "efficiency_of_an_ideal_solar_cell_0.5_μm_thick_by_direct_absorption_percent": 10.7}, "ground_state": {"method": "r²SCAN", "program": "dft", "energy_above_hull_meV_per_atom": 151, "magnetic_order": "antiferromagnetic"}, "notes_on_the_results": {"notes": ["Every transition is moved up by 1.70 eV, which makes the least direct gap 2.36 eV, as in HSE06. The band gap in HSE06 is 2.25 eV, and without phonons nothing is absorbed between the two.", "The transition across r²SCAN's least direct gap is forbidden or nearly so: its Kane energy 2|p|²/m is under 0.01 eV. No transition at that point up to 3.0 eV higher has a mean Kane energy of 1 eV.", "Some polarisation reaches 1 per μm at 2.36 eV, and at 3.14 eV all of them do, a spread of 0.78 eV. The first polarisation lies at 33° from a and the last along b, 90° apart. In between, the strongest absorption falls back to 0.45 per μm, at 2.80 eV.", "Up to 9 eV, the mean ε₂, smoothed by 0.1 eV, has peaks of 2.0 at 3.3 eV and 5.8 at 6.1 eV.", "The mean index rises by 0.1216 from 656 to 486 nm, for an Abbe number of 11.4, which doesn't count, since the crystal absorbs at or near those wavelengths.", "Sunlight (AM1.5G) offers 9.7 mA/cm² above the band gap of 2.25 eV, of which a film 500 nm thick on a mirror, with no reflection at its front, absorbs 6.0 by direct transitions. With only the radiative loss of a perfect absorber with that gap, a film's efficiency would be 10.7%. That is as uncertain as the absorption near the edge.", "The shift exceeds the gap that it corrects, so the strength of the absorption near the edge is uncertain. Where that absorption is strong, the index is uncertain too, even at long wavelengths. In a magnet one shift for all transitions is crude, and those within an ion's own shell, which colour many such crystals, are missing. If p, d or f levels of Pa form a band edge, spin–orbit coupling mixes them, which can brighten a weak or forbidden transition, though not one that parity forbids, and can shrink the spread between polarisations. r²SCAN misplaces the f levels of Pa, so the transitions from or to them are unreliable.", "The remaining notes are on the crystal's structure and ground state.", "Without a U, the gap in r²SCAN of a compound with moments on an open d shell can be several times too narrow."]}, "run_times": {"this_property": ["HSE06 single point with band energies (24 atoms, 30 k-points, bands at 7 k-points, spin-polarised): 8.7 min on 16 vCPUs (Intel Xeon).", "r²SCAN single point with independent-particle optics, 2 runs (24 atoms, 128 k-points, spin-polarised): 40 s (1 k-point for the optics, 89 empty bands) and 29 min (125 empty bands, k·p interpolation between the k-points) on 16 vCPUs (Intel Xeon).", "Together these used 10 vCPU-hours."]}}